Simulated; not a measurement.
{"step": "O–H → H on another O, sought towards the channel's middle, in a cell of charge +1", "site": "one of the stack's own O atoms", "place": "3.4 Å into the amorphous InGaZnO₄ from interface 2, amorphous InGaZnO₄ over amorphous SiO₂", "stack": "amorphous SiO₂ on amorphous InGaZnO₄ (model 2)", "series": ["a proton's hop in amorphous InGaZnO₄, towards the channel's middle, in a stack of amorphous SiO₂ on amorphous InGaZnO₄ (model 2), by its depth at interface 2, amorphous InGaZnO₄ over amorphous SiO₂"], "model": "The clean cell has 245 atoms and is 11.0 × 11.0 Å in the plane. It repeats 14 Å of amorphous InGaZnO₄ and 13 Å of amorphous SiO₂, with no vacuum. The periodic stack has 14 Å of amorphous InGaZnO₄ and 13 Å of amorphous SiO₂, with two abrupt interfaces and no hydrogen. Both glasses were melted and quenched together, with walls to keep their cations from mixing, on the learned potential NEP89, and then annealed on the learned potential PET-MAD, while a restraint kept the layers from polarising along the normal. This one was chosen from 8 that r²SCAN relaxed, by their energies, gaps, built-in fields and odd coordinations. r²SCAN aged it by keeping whichever of 280 local disturbances lowered it, and relaxed its atoms and its period at a fixed area. It is one model of many possible local structures.", "method": "Plane-wave PAW DFT in our DFT code, with waves that fade out about a cutoff of 510 eV and end at 561, the one k-point (¼, ¼, ¼) and 0.01 eV of Gaussian smearing. A model of springs sketched routes for this step, with its possible partners and the sides from which they meet. A learned potential followed those, and proposed 4 routes. The meta-GGA r²SCAN took a single point at each one's top, and relaxed the ends of the lowest 3, with all atoms free in a fixed lattice. It ran a climbing-image nudged elastic band of five inner images on 2 of them, and the one with about the lowest top is given, with a preference for the named bonds and for low ends. The screened hybrid HSE06 then relaxed that route's ends and band again. The values in the double range-separated hybrid HISS are single points on HSE06's structures. A charge's periodic images are removed by this study's own solution of Komsa and Pasquarello's model for layered dielectrics. A band edge is the bulk's in the same functional, lined up by the potential in its layer. Every functional's start, top and end were solved with a search for lower electronic states. This is one step at one site of one model, and another mechanism can be lower. The energies have no vibrations, tunnelling or temperature.", "known_errors": "Against 10 measured activation energies of H₂'s reaction with dangling bonds and of the H's loss, with zero-point terms, HSE06 was 0.35 eV off on average (16% of their size). That missed our marks, but beat predicting no change between like cases. The others' mean misses were: HISS 0.36 eV (17%), r²SCAN 0.39 eV (18%). At the Si and Ge of a channel, its barriers counted from H₂ in the gas were on average 0.33 eV too low (21%), and its energies to free an H atom 0.48 eV too high (18%). Some of the measured barriers count from H₂ dissolved in the oxide, which could move that first error by 0.1 eV (6%) either way. Those are all in Si, SiGe, SiC or SiO₂, and no other material's, passivant's or step's energy was checked. In 162 cases drawn at random, a wider search from another seed found a top over 0.1 eV lower in r²SCAN for 11, by up to 1.05 eV (65% of its barrier). In 124 cases, VASP's r²SCAN barrier on the same structures differed by 0.01 eV on average (0.9%).", "notes": ["In HSE06 the program warned that an end may lie above its minimum, which would make the barrier from it too low.", "In r²SCAN another route's end, with the products placed otherwise, lies 0.10 eV under this one's, so the barrier from there is that much higher.", "The two paths differ in whether Zn59–O131 changes, so some of the functionals' spread may come from that."], "conventions": "The reaction energy is the end's less the start's. Each is this route's own local minimum, with the reactants or the products side by side, and their lowest form can lie well under it. Atoms keep their numbers in the clean stack, but for added ones and the site's own H, which follow those, and z runs across the layers. Each near atom is given in one periodic image, so a bond may cross the cell's edge. An IAO charge is an atom's charge in our DFT code's intrinsic atomic orbitals. This thin cell's gap is wider than the bulk's, so it can hold a carrier on atoms that it would leave in a thick layer.", "bonds_in_HSE06": {"broken": ["Ga8–O238", "O70–H246"], "formed": ["In27–O63", "Zn59–O109", "O238–H246"]}, "barrier_eV": {"HSE06": 0.51, "HISS": 0.55, "r²SCAN": 0.64}, "reverse_barrier_eV": {"HSE06": 1.02, "HISS": 1.12, "r²SCAN": 1.05}, "reaction_energy_eV": {"HSE06": -0.5, "HISS": -0.56, "r²SCAN": -0.41}, "agreement_of_the_functionals": {"spread_of_the_barrier": "0.13 eV, or 25% of HSE06's barrier", "all_give_the_reaction_energy_one_sign": true}, "paths": {"HSE06": {"distance_along_it_angstrom": [0.0, 1.02, 1.87, 2.93, 3.75, 4.6, 5.38], "uncorrected_energy_eV": [0.0, 0.02, 0.09, 0.55, -0.4, -0.55, -0.52], "lengths_angstrom": {"Ga8–O238": [2.08, 2.09, 2.22, 2.54, 2.83, 3.07, 3.09], "In27–O63": [2.81, 2.7, 2.49, 2.38, 2.32, 2.34, 2.36], "Zn59–O109": [2.47, 2.3, 2.2, 2.17, 2.16, 2.13, 2.16], "O70–H246": [0.97, 0.97, 0.97, 1.15, 2.03, 2.46, 2.51], "O238–H246": [2.61, 2.56, 2.34, 1.37, 0.97, 0.96, 0.96]}}, "r²SCAN": {"distance_along_it_angstrom": [0.0, 0.71, 1.34, 2.04, 2.67, 3.31, 3.89], "uncorrected_energy_eV": [0.0, 0.05, 0.27, 0.63, -0.14, -0.39, -0.43], "lengths_angstrom": {"Ga8–O238": [2.07, 2.13, 2.34, 2.51, 2.7, 2.97, 3.08], "In27–O63": [2.73, 2.63, 2.54, 2.48, 2.42, 2.37, 2.38], "Zn59–O109": [2.55, 2.43, 2.34, 2.3, 2.3, 2.25, 2.22], "Zn59–O131": [2.23, 2.32, 2.41, 2.45, 2.45, 2.51, 2.57], "O70–H246": [0.98, 0.98, 0.98, 1.15, 1.85, 2.29, 2.51], "O238–H246": [2.6, 2.48, 2.07, 1.38, 0.98, 0.97, 0.96]}}}, "hydrogen's_vibrations_in_r²SCAN": {"moving_atoms_with_all_others_held": ["H246"], "harmonic_modes_per_cm": {"start": [938, 984, 3399], "top": ["866i", 1375, 1591], "end": [683, 818, 3624]}, "zero_point_energy_to_add_eV": {"barrier": {"H": -0.146, "D": -0.103}, "reverse_barrier": {"H": -0.134, "D": -0.095}, "reaction_energy": {"H": -0.012, "D": -0.009}}}, "rates": {"about": "Estimates as (kT/h) exp(−barrier/kT), with any zero-point term above, and with no entropy or tunnelling. They are for atoms that already lie as at that end, so the supply of a reactant isn't in them. A barrier under 0.15 eV has none, nor has a path with no top between its ends, or an end that is held or that lies over a dip. The isotope ratio is from the harmonic partition functions of the modes above. An error of 0.1 eV is a factor of 18 at 125 °C, and of 6 at 400 °C.", "forward at 125 °C": {"log10_per_second": {"HSE06": 8.3, "HISS": 7.8, "r²SCAN": 6.7}, "spread_in_decades": 1.6, "rate_over_that_with_D_for_every_moving_H": 3.8}, "forward at 400 °C": {"log10_per_second": {"HSE06": 10.4, "HISS": 10.1, "r²SCAN": 9.4}, "spread_in_decades": 1.0, "rate_over_that_with_D_for_every_moving_H": 2.4}, "reverse at 125 °C": {"log10_per_second": {"HSE06": 1.7, "HISS": 0.4, "r²SCAN": 1.3}, "spread_in_decades": 1.3, "rate_over_that_with_D_for_every_moving_H": 3.6}, "reverse at 400 °C": {"log10_per_second": {"HSE06": 6.5, "HISS": 5.8, "r²SCAN": 6.3}, "spread_in_decades": 0.7, "rate_over_that_with_D_for_every_moving_H": 2.4}}, "electrons_in_HSE06": {"gap of amorphous InGaZnO₄, eV": 2.62, "start": {"iao_charges": {"H246": 0.38, "O70": -0.8, "O238": -1.04}}, "top": {"iao_charges": {"H246": 0.34, "O70": -0.88, "O238": -1.03}}, "end": {"iao_charges": {"H246": 0.35, "O70": -0.96, "O238": -0.92}}}, "ends_in_HSE06": {"start": [{"atom": "H246", "bonds_angstrom": {"O70": 0.975}}, {"atom": "O70", "bonds_angstrom": {"H246": 0.975, "Ga8": 2.034, "Zn49": 2.107, "In39": 2.216}, "bond_angles_degrees": [91.3, 92.5, 95.4, 110.7, 121.5, 126.9]}, {"atom": "O238", "bonds_angstrom": {"Zn60": 2.046, "Ga8": 2.08, "In27": 2.085, "Zn57": 2.099}, "bond_angles_degrees": [84.9, 86.4, 107.8, 121.3, 123.4, 125.8]}], "end": [{"atom": "H246", "bonds_angstrom": {"O238": 0.96}}, {"atom": "O70", "bonds_angstrom": {"Ga8": 1.847, "Zn49": 1.97, "In39": 2.092}, "bond_angles_degrees": [110.0, 122.3, 124.0]}, {"atom": "O238", "bonds_angstrom": {"H246": 0.96, "Zn60": 2.019, "In27": 2.139, "Zn57": 2.177}, "bond_angles_degrees": [92.3, 97.2, 98.5, 113.1, 120.8, 128.6]}]}, "near_atoms_in_HSE06_angstrom": {"start": {"H246": [0.5, 0.88, -0.45], "O70": [0.31, 0.32, -1.22], "O238": [-0.17, -0.99, 1.25], "Ga8": [1.02, -1.4, -0.41], "Zn49": [-1.77, 0.48, -0.93], "O85": [2.29, -0.57, 0.7], "Zn60": [-0.19, 0.77, 2.3], "O66": [-1.89, 1.78, 0.56], "O65": [0.64, 2.25, 1.29], "O72": [-2.52, -1.3, -0.49], "Zn57": [1.54, -1.48, 2.37], "O69": [-0.04, -2.66, -1.29], "In27": [-2.02, -1.91, 1.51], "In39": [1.57, 1.6, -2.52], "In38": [2.69, 1.35, 1.4], "Ga10": [-0.7, 3.24, 0.28], "O231": [0.36, 3.16, -1.42], "O96": [1.67, 0.41, 3.13], "O84": [2.75, 2.14, -0.68], "O88": [1.85, -3.33, 1.04], "O179": [-1.35, -3.93, 0.92], "O63": [-4.09, -0.05, 1.19], "O105": [-1.97, -1.29, 3.55], "O236": [3.1, 0.5, -3.31], "Zn47": [-0.58, -1.9, -4.22], "O109": [3.13, 3.39, 2.01], "Zn59": [4.7, 2.57, 3.73]}, "top, those over 0.1 Å from the start": {"H246": [0.0, 0.0, 0.0], "O70": [0.21, 0.15, -1.12], "O238": [-0.3, -0.64, 1.18], "Ga8": [1.21, -1.51, -0.67], "Zn49": [-1.8, 0.54, -1.08], "O85": [2.26, -0.59, 0.58], "Zn60": [-0.19, 0.93, 2.39], "O66": [-1.89, 1.9, 0.4], "O65": [0.66, 2.37, 1.36], "O72": [-2.57, -1.25, -0.58], "Zn57": [1.44, -1.44, 2.25], "In27": [-2.16, -1.63, 1.5], "In39": [1.51, 1.52, -2.32], "Ga10": [-0.61, 3.3, 0.26], "O88": [1.77, -3.24, 1.05], "O179": [-1.37, -3.77, 0.88], "O63": [-3.9, -0.02, 1.35], "O236": [2.92, 0.33, -3.29], "Zn47": [-0.62, -2.05, -4.18], "Zn59": [4.54, 2.65, 3.59]}, "end, those over 0.1 Å from the start": {"H246": [-0.13, -0.43, 0.7], "O70": [0.21, 0.11, -1.72], "O238": [-0.4, -0.75, 1.56], "Ga8": [1.18, -1.3, -1.03], "Zn49": [-1.64, 0.54, -1.19], "O85": [2.03, -0.6, 0.49], "Zn60": [-0.14, 0.97, 2.57], "O66": [-1.86, 1.81, 0.37], "O65": [0.61, 2.32, 1.39], "Zn57": [1.51, -1.55, 2.24], "In27": [-2.31, -1.72, 1.53], "In38": [2.58, 1.32, 1.28], "O179": [-1.38, -3.79, 0.94], "O63": [-4.01, -0.1, 1.27], "O105": [-2.09, -1.29, 3.61], "O236": [3.03, 0.37, -3.34], "Zn59": [4.47, 2.63, 3.51]}}, "other_routes_in_r²SCAN": ["Its top lies 0.09 eV over the given one's."], "run_times": ["r²SCAN relaxation in our DFT code (245 atoms): 64 s on 16 vCPUs (AMD EPYC).", "r²SCAN single point with a search for lower states in our DFT code, 4 runs (245 to 246 atoms): 119 to 214 s each on 16 vCPUs (AMD EPYC).", "sketches of the reaction's routes from a model of springs: 5 s on 2 vCPUs (AMD EPYC).", "searches for saddles and their ends with a learned potential, and not DFT (246 atoms): 38 s on one shared H100.", "r²SCAN single point in our DFT code, 4 runs (246 atoms): 44 to 71 s each on 16 vCPUs (AMD EPYC, Intel Xeon).", "r²SCAN relaxation of a reaction's end in our DFT code, 6 runs (246 atoms): 118 to 146 s each on 16 vCPUs (AMD EPYC).", "r²SCAN elastic band in our DFT code, 2 runs (246 atoms): 682 to 1,044 s each on 16 vCPUs (AMD EPYC).", "HSE06 relaxation in our DFT code (245 atoms): 499 s on 16 vCPUs (AMD EPYC).", "HSE06 single point with a search for lower states in our DFT code, 3 runs (245 to 246 atoms): 36 to 37 s each on one H200.", "HSE06 relaxation of a reaction's end in our DFT code, 2 runs (246 atoms): 19 to 20 s each on one H200.", "HSE06 elastic band in our DFT code (246 atoms): 91 s on one H200.", "HSE06 single point with a search for lower states in our DFT code (246 atoms): 38 s on one H100.", "HISS single point with a search for lower states in our DFT code, 3 runs (245 to 246 atoms): 61 to 69 s each on one H200.", "HISS single point with a search for lower states in our DFT code (246 atoms): 61 s on one H100.", "r²SCAN displacements of hydrogen in our DFT code, 3 runs (246 atoms): 186 to 268 s each on 16 vCPUs (AMD EPYC)."]}